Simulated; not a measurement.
{"formula": "Ag3In(PO4)2", "space_group": "C2/m", "property": "band gap under pressure", "method": {"name": "r²SCAN, from cells of slightly less and more volume with the shape and atoms relaxed, at 0 K", "program": "dft", "known_error": "In our tests of r²SCAN on nine mostly stiff crystals without moments, the gap's dE/d ln V was on average 1.0 eV from the measured one and its dE/dP 7 meV per GPa, though a soft crystal's error per GPa can be many times that."}, "notes": ["The remaining notes are on the crystal's structure and ground state.", "r²SCAN puts Cu's and Ag's filled d levels too high, so such a compound's gap is typically 0.8 to 1.5 eV too narrow, and can close."], "caution": "Some of these results are doubtful; see the notes after them.", "structure": {"cell": {"a": 8.731, "b": 5.52, "c": 7.36, "beta": 94.56}, "sites": [["Ag", "2a", 0, 0, 0], ["Ag", "4i", 0.338, 0, 0.83], ["In", "2c", 0, 0, 0.5], ["P", "4i", 0.3385, 0, 0.2926], ["O", "4i", 0.2383, 0, 0.4528], ["O", "4i", 0.2415, 0, 0.1089], ["O", "8j", 0.0545, 0.274, 0.7032]], "relaxed_in": "r²SCAN", "starting_structure": "a calculated one from the Materials Project"}, "values": {"gap_slope_with_pressure_meV_per_GPa": null, "gap_slope_with_log_volume_eV": null, "least_direct_gap_slope_with_log_volume_eV": null, "hydrostatic_bulk_modulus_GPa": null}, "ground_state": {"method": "r²SCAN", "program": "dft", "energy_above_hull_meV_per_atom": 5, "band_gap_eV": 1.77, "magnetic_order": "none"}, "notes_on_the_results": {"notes": ["Under pressure the cell's shape doesn't follow smoothly, so the numbers that follow may be far off, and don't count as results. With 2% less and more volume (steps of 0.02 in ln V), and the shape and atoms relaxed, the pressure changes by +1.92 and −1.49 GPa, which is a bulk modulus of 85.1 GPa. Each 1% of volume changes a by 0.25%, b by 0.31% and c by 0.45%, and the angles too. The r²SCAN gap changes by +9 meV when squeezed and by +16 meV when stretched. Those make no single slope. The squeezed side alone gives a dE/d ln V of −0.43 eV and the stretched side 0.78, and neither counts as a result. The least direct gap changes by +40 meV when squeezed and by −49 meV when stretched. Those make no single slope. The squeezed side alone gives a dE/d ln V of −2.01 eV and the stretched side −2.45, and neither counts as a result.", "Its elastic constants didn't settle whether the structure is mechanically stable, and these results are for it with its symmetry kept."]}, "run_times": {"this_property": ["r²SCAN relaxation in a fixed cell, 9 runs (14 atoms, 245 k-points): from 11 s (2 steps) to 26 s (7 steps) on 16 vCPUs (AMD EPYC), summing to 3.2 min.", "r²SCAN single point with band energies, 3 runs (14 atoms, bands at 55 k-points): from 11 s (48 k-points) to 13 s (64 k-points) on 4 vCPUs (AMD EPYC), summing to 36 s.", "Together these used 53 vCPU-minutes."]}}